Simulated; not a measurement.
{"formula": "KCa2BiCl8", "space_group": "P2/m", "property": "orbital make-up of the electronic states", "method": {"name": "r²SCAN+rVV10, with Löwdin's projections of the states", "program": "our DFT code", "known_error": "In our tests on 61 crystals, our DFT code and VASP agreed within 0.05 eV on a centre and 1 point on a share nine times in ten, but another choice of orbitals often changes a share by 10 to 60% of itself, and typically moves a centre by 0.1 eV, or by 0.3 for an early metal's d and 0.7 for a metal's p."}, "notes": ["Our DFT code projects the states on free atoms' orbitals, made orthogonal by Löwdin's method, and our own script averages over energy, so counts and shares are approximate.", "A shell's centre is the mean energy of the middle 80% of its filled states, over all its element's atoms, and its marks are the means around their 10% and 90% points. Its count includes its share of the bonds, so a formally empty shell has one too.", "Energies are from the valence-band top, and states are counted down to −17 eV. A shell may have gaps between its marks, so its centre is a mean and needn't be a level. Weight in a distant band can pull a mark far out, and the centre too.", "The shares of the highest filled and the lowest empty state are means over any states that are degenerate with them. Those within 0.3 eV can differ, since a flatter band nearby can outweigh that state.", "The rest of the states lies in shells that aren't named, such as most elements' outer s, or in no orbital, as between the atoms. Most metals' empty p shells aren't projected on, so their neighbours' counts and shares take in part of that weight.", "The empty d shell of Ca is projected on for the shares, and not for the counts.", "The d shell of Ca is wide enough to take in part of the neighbours' states, so its weight in the filled states can be too high.", "These states are calculated without spin–orbit coupling, which would split Bi 6p.", "The remaining notes are on the crystal's structure and ground state.", "Without spin–orbit coupling, the gap in r²SCAN+rVV10 of a compound of Pb, Bi or Po can be far wider than the real one, as it is in PbTe and Bi₂Te₃.", "With spin–orbit coupling a gap in r²SCAN+rVV10 is usually too narrow, so it needn't be nearer the real one than the gap without."], "structure": {"cell": {"a": 6.286, "b": 8.515, "c": 6.554, "beta": 90.15}, "sites": [["K", "1a", 0, 0, 0], ["Ca", "2l", 0.5, 0.2444, 0.5], ["Bi", "1b", 0, 0.5, 0], ["Cl", "2m", 0.2673, 0, 0.6308], ["Cl", "2n", 0.2564, 0.5, 0.6554], ["Cl", "4o", 0.2544, 0.2753, 0.1577]], "relaxed_in": "r²SCAN+rVV10", "starting_structure": "a calculated one from the Alexandria database"}, "values": {"filled_shells": {"K 3p": {"electrons_per_atom": 6.0, "centre_eV": -10.82, "lower_mark_eV": -10.9, "upper_mark_eV": -10.7}, "Bi 6s": {"electrons_per_atom": 2.0, "centre_eV": -8.73, "lower_mark_eV": -12.7, "upper_mark_eV": -1.4}, "Bi 6p": {"electrons_per_atom": 1.8, "centre_eV": null, "lower_mark_eV": null, "upper_mark_eV": -2.8}, "Cl 3p": {"electrons_per_atom": 5.7, "centre_eV": -1.32, "lower_mark_eV": -2.7, "upper_mark_eV": -0.4}}, "shares_within_0.3_eV_of_the_valence_band_top_percent": {"Cl 3p": 92, "Bi 6s": 6, "Ca 3d": 2, "the rest": 1}, "shares_within_0.3_eV_of_the_conduction_band_bottom_percent": {"Bi 6p": 63, "Cl 3p": 18, "Ca 3d": 8, "the rest": 11}, "shares_of_the_highest_filled_state_percent": {"Cl 3p": 86, "Bi 6s": 13, "the rest": 1}, "shares_of_the_lowest_empty_state_percent": {"Bi 6p": 64, "Cl 3p": 14, "Ca 3d": 10, "the rest": 11}}, "ground_state": {"method": "r²SCAN+rVV10", "program": "our DFT code", "energy_above_hull_meV_per_atom": 52, "magnetic_order": "none"}, "notes_on_the_results": {"notes": ["Part of Bi 6p lies far down, among the s bands, which pull its lower mark down to −13.8 eV, and can pull its centre too, which comes out at −4.52 eV, so neither is given as a value.", "The highest energy at which K 3p holds most of the states is −10.72 eV, and the next band begins 1.45 eV above that."]}, "run_times": {"this_property": ["Our DFT code, r²SCAN+rVV10 single point with density of states, 2 runs (12 atoms, 48 k-points, 567-point k-mesh for the density of states): 26 to 34 s each on 16 vCPUs (Intel Xeon).", "Of these, the runs added for the analysis of the shells (methods run: r²SCAN+rVV10) used 9.1 vCPU-minutes.", "Of these, the runs added for the analysis of the band edges (methods run: r²SCAN+rVV10) used 6.9 vCPU-minutes.", "A calculation may also rest on runs that weren't added for it."]}}